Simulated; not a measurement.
{"formula": "KCaFeBr5", "space_group": "C2/c", "property": "altermagnetism and spin splitting", "method": {"name": "r²SCAN+U+rVV10 (U = 2.5 eV on Fe)", "program": "dft", "known_error": "Its classing of a given order agreed with a second analysis for all 137 antiferromagnets in our tests, so it is as sure as the calculated order and structure."}, "notes": ["In the calculated order, spins are opposed in all of the Fe–Fe pairs at 5.65 Å and in none at 6.76 Å. The real crystal's pattern can be another.", "The remaining notes are on the crystal's structure and ground state.", "In our tests on five chlorides and bromides, the gap in r²SCAN with a U was up to 1.5 eV too narrow.", "r²SCAN+U+rVV10 can choose the wrong magnetic order, or give one to a crystal that really has none."], "values": {"is_altermagnet": false, "largest_spin_moment_within_a_sphere_μB": 3.56}, "structure": {"cell": {"a": 9.21, "b": 12.345, "c": 10.113, "beta": 112.35}, "sites": [["K", "4e", 0, 0.3521, 0.25], ["Ca", "4a", 0, 0, 0], ["Fe", "4e", 0, 0.6816, 0.25], ["Br", "4e", 0, 0.0931, 0.25], ["Br", "8f", 0.1282, 0.2093, 0.6223], ["Br", "8f", 0.1758, 0.4333, 0.9473]], "relaxed_in": "r²SCAN+U+rVV10 (U = 2.5 eV on Fe)", "starting_structure": "a calculated one from the Alexandria database"}, "ground_state": {"method": "r²SCAN+U+rVV10", "program": "dft", "energy_above_hull_meV_per_atom": 56, "magnetic_order": "antiferromagnetic"}, "notes_on_the_results": {"notes": ["It isn't an altermagnet, since a translation takes one spin's atoms to the other's, which makes the two spins' bands the same at every k-point. None of the orders that were searched is one."]}}